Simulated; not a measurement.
{"formula": "CeP5", "space_group": "P2_1/m", "property": "magnetic ordering temperature, exchange couplings and magnons", "method": {"name": "r²SCAN fit to collinear orders' energies, with a classical Monte Carlo", "program": "The DFT code and UppASD 6.0.2", "known_error": "Our tests had too few crystals with such spins to give its error."}, "notes": ["These values belong to the calculated collinear order, which may well not be the real one, and another order would have others.", "The couplings are from the energies of collinear orders, with the relaxed crystal held. 17 runs were made, in cells of up to 24 atoms. The k-meshes have 80 to 168 points.", "The Curie–Weiss temperature is much rougher than an ordering temperature, and can have the wrong sign where couplings compete.", "With the same couplings, quantum spins S would have mean-field and Curie–Weiss temperatures (S + 1)/S times as large as these classical ones.", "The remaining notes are on the crystal's structure and ground state.", "The measured crystal that matches it was made under high pressure, and may be only metastable at normal pressure.", "r²SCAN leaves the 4f electron of trivalent Ce at the Fermi level, which can make an insulator a metal. A partly filled 4f shell has several states in r²SCAN, and a calculation can end in one that is up to 0.1 eV per atom above the lowest.", "In our tests on intermetallic compounds and pnictides of trivalent Ce, HSE06 closed so narrow a gap in about half, and widened it in most others. So the gap in r²SCAN can be too wide as well as too narrow, and the crystal may be a metal.", "r²SCAN can choose the wrong magnetic order, or give one to a crystal that really has none."], "caution": "Some of these results are doubtful; see the notes after them.", "structure": {"cell": {"a": 4.924, "b": 9.637, "c": 5.545, "beta": 105.11}, "sites": [["Ce", "2e", 0.0347, 0.25, 0.3712], ["P", "2e", 0.2895, 0.25, 0.9264], ["P", "4f", 0.2937, 0.5402, 0.3914], ["P", "4f", 0.3803, 0.5905, 0.0377]], "relaxed_in": "r²SCAN", "starting_structure": "a measured one from the Crystallography Open Database"}, "values": {"neel_temperature_K": null}, "ground_state": {"method": "r²SCAN", "program": "dft", "energy_above_hull_meV_per_atom": 0, "magnetic_order": "antiferromagnetic", "kind_of_order_is_decided_in_this_method": false}, "notes_on_the_results": {"notes": ["Because of the f moments of Ce, none of the figures below is given as a value.", "They are fitted to E = −Σ J e·e over pairs of unit vectors, so a positive J favours parallel spins. There are 7 couplings, out to 7.5 Å, which take in those of longer bonds. Of the couplings, 1 is too small to tell from none, and taken as none. The fit misses the energies by 0.04 meV per spin, where those energies span 3.4 meV per spin. So large a misfit could hide weak couplings that matter, so the results are rough. The spins are Ce 1.0 μB, by the orders' net moments. In this method it is a metal, whose couplings can reach much further than these cells show, so the fit is rougher than an insulator's. Spin–orbit coupling is left out, and the functional describes the f moments of Ce badly, so what follows may be far from the truth. One of the orders lies 0.53 meV per spin below the calculated order.", "The chief couplings in meV, each with the first atom's number of such neighbours and how their spins lie: Ce–Ce −0.80 (2 at 4.92 Å, opposed), +0.33 (2 at 5.06 Å, half opposed), +0.25 (2 at 6.29 Å, half opposed), −0.31 (2 at 6.38 Å, opposed), +0.08 (2 at 6.55 Å, half opposed), −0.04 (2 at 7.52 Å, half opposed).", "All of one atom's couplings add up to: Ce +2.22 meV. In such a sum each counts as positive where it favours this order. In the model, parallel spins lie 1.6 meV per spin above this order, with the structure held.", "Cooled in UppASD, the model ends in another collinear order, 0.54 meV per spin below this order. That gain is 32.7% of the cooled state's energy. In that state the Ce–Ce pairs at 5.06 Å that are opposed in this order have a mean cosine of +1.00, and the Ce–Ce pairs at 6.29 Å that are opposed in this order have a mean cosine of +1.00.", "In a classical Monte Carlo (UppASD) the cooled state orders at 9.3 K, against 13 K in mean field. That state isn't the collinear order that was calculated. Moments this small change their size as they turn, which the model leaves out, so the temperatures may be wrong by a factor of two or more. The Curie–Weiss temperature is −3.8 K.", "The fit has strong couplings of opposite signs at about 6.3 Å. They may stand in for a longer bond that it lacks, in which case its ordering temperature and magnons may be far off.", "The remaining notes are on the crystal's structure and ground state.", "The magnetic order is undecided, since the lowest states are too close to rank with confidence."]}, "run_times": {"this_property": ["r²SCAN single point, 17 runs (spin-polarised): from 52 s (12 atoms, 168 k-points) to 5.2 min (24 atoms, 84 k-points) on 16 vCPUs (AMD EPYC), summing to 37 min.", "UppASD, classical Heisenberg Monte Carlo temperature scan with the model's ground state (4 spins and 24 couplings per cell, supercells of some thousands of spins): 26 s on 16 vCPUs (AMD EPYC).", "Together these used 10 vCPU-hours."]}}